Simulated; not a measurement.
{"formula": "CsPbGaTe3", "space_group": "Cmcm", "property": "Bader charges", "method": {"name": "r²SCAN+rVV10, with Bader's analysis of the density", "program": "our DFT code", "known_error": "In our tests on over 100 crystals, our DFT code's and VASP's mean charges of an element differed by 0.01 e in the median, and by about 0.3 e at most, in perchlorates, where our DFT code's match a calculation with all the electrons."}, "notes": ["A Bader charge is not an oxidation state: in a salt it's usually smaller, and in an alloy it also counts how the atoms share the space.", "Our own script averages the atoms' charges, and gives any maximum of the density on a bond between two like atoms of a non-metal or metalloid to those atoms.", "The values leave out spin–orbit coupling.", "The remaining notes are on the crystal's structure and ground state.", "The ground state's two gaps alone don't show whether spin–orbit coupling has inverted the bands.", "Without spin–orbit coupling, the gap in r²SCAN+rVV10 of a compound of Pb, Bi or Po can be far wider than the real one, as it is in PbTe and Bi₂Te₃.", "With spin–orbit coupling a gap in r²SCAN+rVV10 is usually too narrow, unless the bands are inverted, so it needn't be nearer the real one than the gap without."], "values": {"mean_charges_e": {"Cs": 0.78, "Pb": 0.78, "Ga": 0.66, "Te": -0.74}, "mean_basin_volumes_Å3": {"Cs": 40.2, "Pb": 26.4, "Ga": 18.2, "Te": 47.6}}, "structure": {"cell": {"a": 4.465, "b": 16.739, "c": 12.182}, "sites": [["Cs", "4c", 0, 0.2637, 0.25], ["Pb", "4a", 0, 0, 0], ["Ga", "4c", 0, 0.5505, 0.25], ["Te", "4c", 0, 0.9506, 0.25], ["Te", "8f", 0, 0.3694, 0.5674]], "relaxed_in": "r²SCAN+rVV10", "starting_structure": "a calculated one from the Open Quantum Materials Database"}, "ground_state": {"method": "r²SCAN+rVV10", "program": "our DFT code", "energy_above_hull_meV_per_atom": 38, "magnetic_order": "none"}, "run_times": {"this_property": ["Our DFT code, r²SCAN+rVV10 single point with Bader charges (12 atoms, 96 k-points): 60 s on 4 vCPUs (Intel Xeon)."]}}